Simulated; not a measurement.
{"material": "Pnma Ni₂Si(001) on Fm-3m ScSb(100)", "family": "joints between two conductors", "design": {"substrate": "ScSb", "film": "Ni2Si", "fit": 1}, "method": "One abrupt interface between two stoichiometric slabs in vacuum, at 0 K, with the film strained to the substrate. Indices are on the axes of each space group's standard setting. Each crystal was relaxed beforehand in r²SCAN+rVV10 in VASP. The learned potential PET-MAD ranked its faces and endings, and with D3 chose the arrangement, and but for magnetic metals and some other magnets set the film's thinning and inner displacements and each slab's far face, which DFT holds as they are. r²SCAN+rVV10 in our DFT code (PAW, 480 eV, dipole correction) relaxed up to 6 Å on each side of the interface, and the same atoms of each slab alone, for up to three pairs of endings. The values are those of the pair with the highest work of separation less the cost of its two cuts, which is the potential's less what the bare slabs gain in DFT.", "check_against_measurements": {"summary": "The works were compared with published values for 30 pairs. The 6 pairs of solid elements, whose values rest on estimated surface energies, were 0.27 J/m² off (root mean square), but the 24 of a metal on a carbide, nitride or boride, mostly measured as liquid drops and then raised by 28% (the median by which the solid metals' calculated surface energies exceed their liquids' measured surface tensions), were 1.3 J/m² too high on average, and their differences hardly beat predicting none (1.15 against 1.26 J/m²). The work functions of 41 faces, nearly all of elements, were 0.31 eV off, and 0.11 eV too low on average. Works between other compounds, and the distance, are unchecked. About a fifth of the library was added after this comparison: most of its magnets, ordered alloys and semimetals, every crystal of over 24 atoms, and those with Pr, Nd or a noble gas.", "properties": {"work of separation": {"bar": "missed, with an error in a change of 1.18 J/m², against a bar of 0.45 and 1.44 for predicting no change", "least_change_taken_as_resolved": "1.45 J/m²"}, "contact potential": {"bar": "missed, with an error in a change of 0.41 eV, against a bar of 0.30 and 0.82 for predicting no change", "least_change_taken_as_resolved": "0.45 eV"}}}, "warnings": ["Nothing tests how far the two crystals would react in time, or whether this interface could be grown. Other faces, endings or oxygen contents can give very different values."], "substrate": {"formula": "ScSb", "space_group": "Fm-3m", "lattice_lengths_A": [5.872, 5.872, 5.872], "face": "(100)", "cells_in_the_ending": 1, "outer_planes_before_relaxing": "ScSb, ScSb at 2.9 Å", "on_the_relaxed_bare_face": "each element's outermost atom lies at a depth of 0.0 Å for Sb and 0.3 Å for Sc", "bare_work_function_eV": 4.28}, "film": {"formula": "Ni2Si", "space_group": "Pnma", "lattice_lengths_A": [4.913, 3.698, 6.996], "face": "(001)", "cells_in_the_ending": 1, "outer_planes_before_relaxing": "Ni, Si at 0.6 Å, Ni at 1.0 Å, Ni at 1.9 Å", "on_the_relaxed_bare_face": "each element's outermost atom lies at a depth of 0.0 Å for Ni and 0.5 Å for Si", "note": "The lattice lengths are the unstrained crystal's, and the bare levels the strained film's.", "bare_work_function_eV": 4.75}, "fit": "7 cells of Ni₂Si(001) on 7 of ScSb(100), with [110] along [001], in 120.7 Å² and 224 atoms; the film is strained by −0.6% and −4.6% in the plane and +2.5% along its normal", "values": {"work_of_separation_J_per_m2": 2.13, "shortest_distance_across_A": 2.49, "contact_potential_eV": 0.47}, "standard_errors": {}, "definitions": {"work_of_separation_J_per_m2": "The energy to part the interface into two relaxed slabs, with the film still strained.", "shortest_distance_across_A": "The shortest distance between an atom of the substrate and one of the film.", "contact_potential_eV": "The film's work function less the substrate's, on the bare faces that join."}, "search": ["the learned potential PET-MAD, with D3's dispersion, relaxed 30 placings of 3 pairs of endings, and has a work of separation of 2.50 J/m² for this one", "ScSb ends, before relaxing and in one cell of its face, in ScSb, ScSb at 2.9 Å", "Ni₂Si ends, before relaxing and in one cell of its face, in Ni, Si at 0.6 Å, Ni at 1.0 Å, Ni at 1.9 Å"], "other_endings": ["in the same DFT with Ni₂Si ending in Ni, Si at 0.4 Å, Ni at 1.0 Å, Ni at 1.6 Å, which ranks 0.10 J/m² behind: contact potential +0.30 eV and work of separation 1.93 J/m², with a bare work function of 4.58 eV for Ni₂Si and Ni–Sb nearest across (its joined cell's furthest atom, of Sb, moved 0.62 Å)", "in the same DFT with Ni₂Si ending in Si, Ni at 0.4 Å, Ni at 1.2 Å, Si at 1.6 Å, which ranks 0.54 J/m² behind: contact potential +0.81 eV and work of separation 1.59 J/m², with a bare work function of 5.09 eV for Ni₂Si and Ni–Sb nearest across (its joined cell's furthest atom, of Sc, moved 0.83 Å)"], "bonding": "shortest distance across 2.49 Å (Ni–Sb, the film's atom first); contacts within 1.17 times their covalent radii and 0.7 Å of both atoms' shortest: Ni–Sb 13.3 per nm² at 2.49–2.94 Å, Ni–Sc 21.5 per nm² at 2.57–3.35 Å, Si–Sb 3.3 per nm² at 2.74–2.84 Å, Si–Sc 9.1 per nm² at 2.85–3.20 Å", "structure": {"cell_A": [[4.152, 4.152, 0.0], [-16.608, 12.456, 0.0], [0.0, 0.0, 38.4]], "symbols": "Sc Sb Sc Sb Sc Sb Sc Sb Sc Sb Sc Sb Sc Sb Sc Sb Sc Sb Sc Sb Sc Sb Sc Sb Sc Sb Sc Sb Sc Sb Sc Sb Sc Sb Sc Sb Sc Sb Sc Sb Sc Sb Sc Sb Sc Sb Sc Sb Sc Sb Sc Sb Sc Sb Sc Sb Ni Si Ni Ni Si Ni Ni Si Ni Ni Si Ni Ni Si Ni Ni Si Ni Ni Si Ni Ni Si Ni Ni Si Ni Ni Si Ni Ni Si Ni Ni Si Ni Ni Si Ni Ni Si Ni Ni Si Ni Ni Si Ni Ni Si Ni Ni Si Ni Ni Si Ni Ni Si Ni Ni Si Ni Ni Si Ni Ni Si Ni Ni Si Ni Ni Si Ni Ni Si Ni Ni Si Ni Ni Si Ni Ni Si Ni Ni Si Ni Ni Si Ni Ni Si Ni Ni Si Ni Ni Si Ni Ni Si Ni Ni Si Ni Ni Si Ni Ni Si Ni Ni Si Ni Ni Si Ni Ni Si Ni Ni Si Ni Ni Si Ni Ni Si Ni Ni Si Ni Ni Si Ni Ni Si Ni Ni Si Ni Ni Si Ni Ni Si Ni Ni Si Ni Ni Si Ni Ni Si Ni Ni Si Ni Ni Si Ni Ni Si Ni", "substrate_atoms": 56, "positions_from_the_learned_potential_A": [[-10.38, 14.54, 7.4], [-12.46, 12.46, 7.11], [-12.45, 12.46, 10.14], [-10.38, 14.54, 10.23], [-10.38, 14.55, 13.16], [-12.43, 12.45, 12.98], [-12.46, 12.44, 15.76], [-10.39, 14.58, 16.25], [-6.23, 10.39, 7.4], [-8.3, 8.31, 7.11], [-8.3, 8.31, 10.14], [-6.23, 10.38, 10.23], [-6.12, 10.43, 13.11], [-8.19, 8.4, 13.27], [-7.79, 9.01, 16.34], [-5.69, 10.89, 16.03], [-10.38, 10.39, 7.4], [-8.3, 12.46, 7.11], [-8.3, 12.46, 10.14], [-10.38, 10.38, 10.23], [-10.25, 10.46, 13.14], [-8.2, 12.54, 13.03], [-8.29, 12.64, 15.84], [-10.29, 10.5, 16.09], [-2.08, 6.24, 7.4], [-4.15, 4.16, 7.11], [-4.15, 4.15, 10.14], [-2.08, 6.23, 10.23], [-2.11, 6.22, 13.09], [-4.21, 4.13, 13.26], [-4.43, 3.88, 16.37], [-2.32, 5.84, 16.01], [-6.23, 6.24, 7.4], [-4.15, 8.31, 7.11], [-4.15, 8.31, 10.14], [-6.23, 6.23, 10.23], [-6.19, 6.26, 13.08], [-4.1, 8.34, 13.25], [-3.96, 8.5, 16.35], [-6.06, 6.37, 16.0], [2.07, 2.08, 7.4], [-0.0, 0.01, 7.11], [0.0, 0.0, 10.14], [2.08, 2.08, 10.23], [1.97, 1.98, 13.06], [4.05, 4.08, 13.05], [-12.48, 16.5, 15.93], [-14.59, 14.45, 15.9], [-2.08, 2.08, 7.4], [-0.0, 4.16, 7.11], [0.0, 4.15, 10.14], [-2.08, 2.08, 10.23], [-2.19, 2.03, 13.1], [-0.12, 4.06, 13.27], [-0.58, 3.37, 16.45], [1.44, 5.56, 15.95], [-3.92, 8.56, 31.29], [-6.12, 5.27, 30.73], [-5.87, 7.52, 30.35], [-4.25, 5.68, 29.52], [-3.99, 7.91, 29.12], [-2.05, 8.8, 28.37], [-5.91, 7.01, 27.87], [-4.29, 5.54, 27.17], [-3.96, 8.03, 26.79], [-6.17, 5.18, 25.93], [-5.83, 7.69, 25.54], [-4.22, 6.21, 24.85], [-3.92, 8.58, 24.29], [-6.12, 5.31, 23.6], [-5.87, 7.56, 23.2], [-4.25, 5.66, 22.34], [-3.99, 7.93, 21.94], [-2.05, 8.8, 21.19], [-5.92, 7.01, 20.75], [-4.29, 5.59, 19.99], [-3.97, 8.04, 19.54], [-6.18, 5.18, 18.66], [-5.89, 7.59, 18.47], [-4.19, 6.23, 17.7], [-7.48, 9.16, 31.29], [-5.53, 10.01, 30.73], [-9.43, 8.12, 30.35], [-7.81, 6.27, 29.52], [-7.55, 8.5, 29.12], [-5.61, 9.39, 28.37], [-9.47, 7.61, 27.87], [-7.85, 6.14, 27.17], [-7.52, 8.62, 26.79], [-5.57, 9.93, 25.93], [-9.39, 8.28, 25.54], [-7.77, 6.8, 24.85], [-7.48, 9.17, 24.29], [-5.53, 10.06, 23.6], [-9.42, 8.15, 23.23], [-7.81, 6.23, 22.34], [-7.56, 8.51, 21.97], [-5.63, 9.36, 21.22], [-9.48, 7.56, 20.81], [-7.88, 6.12, 19.99], [-7.58, 8.62, 19.56], [-5.61, 9.82, 18.71], [-9.51, 8.14, 18.57], [-7.88, 6.78, 17.71], [-11.04, 9.75, 31.29], [-9.09, 10.6, 30.73], [-8.84, 12.86, 30.35], [-7.22, 11.02, 29.52], [-11.11, 9.1, 29.12], [-9.17, 9.98, 28.37], [-8.87, 12.35, 27.87], [-7.26, 10.88, 27.17], [-11.07, 9.21, 26.79], [-9.13, 10.52, 25.93], [-8.79, 13.02, 25.54], [-7.18, 11.55, 24.85], [-11.04, 9.77, 24.29], [-9.09, 10.65, 23.6], [-8.85, 12.89, 23.26], [-7.23, 10.97, 22.37], [-11.12, 9.11, 22.05], [-9.18, 9.95, 21.22], [-8.89, 12.32, 20.88], [-7.31, 10.82, 20.06], [-11.09, 9.22, 19.74], [-9.29, 10.42, 18.59], [-8.76, 12.89, 18.66], [-7.27, 11.42, 17.87], [-10.44, 14.5, 31.29], [-12.65, 11.2, 30.73], [-12.39, 13.45, 30.35], [-10.78, 11.61, 29.52], [-10.52, 13.84, 29.12], [-12.73, 10.58, 28.37], [-12.43, 12.94, 27.87], [-10.82, 11.48, 27.17], [-10.48, 13.96, 26.79], [-12.69, 11.11, 25.93], [-12.35, 13.62, 25.54], [-10.74, 12.14, 24.85], [-10.44, 14.51, 24.29], [-12.65, 11.24, 23.6], [-12.39, 13.49, 23.24], [-10.79, 11.57, 22.35], [-10.51, 13.86, 22.02], [-12.73, 10.57, 21.21], [-12.43, 12.94, 20.83], [-10.82, 11.51, 19.97], [-10.48, 13.97, 19.69], [-12.63, 11.07, 18.65], [-12.41, 13.53, 18.53], [-10.67, 12.41, 17.69], [2.61, 2.63, 31.29], [-12.05, 15.94, 30.73], [0.66, 1.59, 30.35], [-14.34, 12.2, 29.52], [-14.08, 14.43, 29.12], [-12.13, 15.32, 28.37], [0.62, 1.08, 27.87], [-14.38, 12.07, 27.17], [-14.04, 14.55, 26.79], [-12.1, 15.86, 25.93], [0.7, 1.75, 25.54], [-14.3, 12.73, 24.85], [2.61, 2.65, 24.29], [-12.05, 15.99, 23.6], [0.66, 1.63, 23.24], [-14.33, 12.18, 22.35], [-14.07, 14.46, 22.02], [-12.12, 15.32, 21.26], [0.65, 1.09, 20.8], [-14.33, 12.07, 19.99], [-14.05, 14.55, 19.67], [-12.11, 15.84, 18.8], [0.75, 1.69, 18.4], [-14.31, 12.63, 17.69], [-0.95, 3.23, 31.29], [1.0, 4.08, 30.73], [-2.9, 2.19, 30.35], [2.86, 4.49, 29.52], [-1.03, 2.57, 29.12], [0.91, 3.46, 28.37], [1.21, 5.83, 27.87], [2.83, 4.36, 27.17], [-0.99, 2.69, 26.79], [0.95, 4.0, 25.93], [-2.86, 2.35, 25.54], [2.9, 5.02, 24.85], [-0.95, 3.24, 24.29], [1.0, 4.13, 23.6], [-2.91, 2.23, 23.22], [2.88, 4.49, 22.38], [-1.02, 2.61, 22.01], [0.93, 3.47, 21.29], [1.26, 5.85, 20.76], [2.86, 4.32, 20.09], [-0.92, 2.76, 19.68], [0.99, 3.97, 18.81], [-2.77, 2.47, 18.5], [-1.23, 0.94, 17.93], [-4.51, 3.82, 31.29], [-2.56, 4.67, 30.73], [-2.31, 6.93, 30.35], [-0.7, 5.09, 29.52], [-0.44, 7.32, 29.12], [-2.64, 4.05, 28.37], [-2.35, 6.42, 27.87], [-0.73, 4.95, 27.17], [-0.4, 7.43, 26.79], [-2.61, 4.59, 25.93], [-2.27, 7.09, 25.54], [-0.66, 5.62, 24.85], [-4.51, 3.84, 24.29], [-2.56, 4.72, 23.6], [-2.31, 6.98, 23.2], [-0.69, 5.09, 22.35], [-0.43, 7.36, 21.95], [-2.63, 4.07, 21.22], [-2.32, 6.44, 20.72], [-0.68, 5.0, 20.02], [-0.36, 7.52, 19.56], [-2.53, 4.68, 18.72], [-2.23, 7.08, 18.43], [-0.47, 5.67, 17.74]], "relaxed_positions_A": [[-10.38, 14.54, 7.4], [-12.46, 12.46, 7.11], [-12.45, 12.46, 10.14], [-10.38, 14.54, 10.23], [-10.38, 14.53, 13.11], [-12.44, 12.45, 12.99], [-12.44, 12.43, 15.77], [-10.38, 14.56, 16.21], [-6.23, 10.39, 7.4], [-8.3, 8.31, 7.11], [-8.3, 8.31, 10.14], [-6.23, 10.38, 10.23], [-6.09, 10.47, 13.11], [-8.16, 8.41, 13.2], [-7.8, 8.98, 16.28], [-5.71, 10.88, 16.06], [-10.38, 10.39, 7.4], [-8.3, 12.46, 7.11], [-8.3, 12.46, 10.14], [-10.38, 10.38, 10.23], [-10.25, 10.47, 13.14], [-8.19, 12.54, 13.02], [-8.26, 12.64, 15.85], [-10.26, 10.51, 16.1], [-2.08, 6.24, 7.4], [-4.15, 4.16, 7.11], [-4.15, 4.15, 10.14], [-2.08, 6.23, 10.23], [-2.13, 6.18, 13.1], [-4.22, 4.1, 13.21], [-4.41, 3.87, 16.34], [-2.31, 5.84, 16.04], [-6.23, 6.24, 7.4], [-4.15, 8.31, 7.11], [-4.15, 8.31, 10.14], [-6.23, 6.23, 10.23], [-6.18, 6.27, 13.1], [-4.1, 8.34, 13.21], [-3.99, 8.49, 16.33], [-6.07, 6.33, 16.04], [2.07, 2.08, 7.4], [-0.0, 0.01, 7.11], [0.0, 0.0, 10.14], [2.08, 2.08, 10.23], [1.96, 1.97, 13.06], [4.05, 4.05, 13.07], [-12.51, 16.47, 15.99], [-14.59, 14.39, 15.9], [-2.08, 2.08, 7.4], [-0.0, 4.16, 7.11], [0.0, 4.15, 10.14], [-2.08, 2.08, 10.23], [-2.2, 1.98, 13.1], [-0.14, 4.03, 13.21], [-0.54, 3.37, 16.43], [1.46, 5.54, 15.99], [-3.92, 8.61, 31.35], [-6.12, 5.31, 30.8], [-5.87, 7.57, 30.41], [-4.26, 5.72, 29.58], [-4.0, 7.95, 29.18], [-2.05, 8.84, 28.44], [-5.91, 7.06, 27.94], [-4.29, 5.59, 27.23], [-3.96, 8.07, 26.85], [-6.17, 5.22, 25.99], [-5.83, 7.73, 25.6], [-4.22, 6.25, 24.91], [-3.92, 8.62, 24.35], [-6.12, 5.36, 23.66], [-5.87, 7.6, 23.25], [-4.26, 5.67, 22.4], [-4.0, 7.9, 21.96], [-2.05, 8.8, 21.28], [-5.93, 7.01, 20.74], [-4.3, 5.58, 20.03], [-3.97, 8.05, 19.57], [-6.18, 5.23, 18.7], [-5.89, 7.64, 18.48], [-4.19, 6.25, 17.72], [-7.48, 9.2, 31.35], [-5.53, 10.05, 30.8], [-9.43, 8.16, 30.41], [-7.81, 6.32, 29.58], [-7.55, 8.55, 29.18], [-5.61, 9.43, 28.44], [-9.47, 7.65, 27.94], [-7.85, 6.18, 27.23], [-7.52, 8.66, 26.85], [-5.57, 9.97, 25.99], [-9.39, 8.32, 25.6], [-7.77, 6.85, 24.91], [-7.48, 9.22, 24.35], [-5.53, 10.1, 23.66], [-9.42, 8.19, 23.27], [-7.82, 6.24, 22.4], [-7.58, 8.47, 21.98], [-5.63, 9.37, 21.32], [-9.49, 7.56, 20.79], [-7.88, 6.11, 20.04], [-7.58, 8.62, 19.59], [-5.61, 9.86, 18.77], [-9.49, 8.23, 18.55], [-7.89, 6.8, 17.73], [-11.04, 9.79, 31.35], [-9.09, 10.65, 30.8], [-8.84, 12.9, 30.41], [-7.22, 11.06, 29.58], [-11.11, 9.14, 29.18], [-9.17, 10.03, 28.44], [-8.87, 12.39, 27.94], [-7.26, 10.93, 27.23], [-11.08, 9.26, 26.85], [-9.13, 10.56, 25.99], [-8.79, 13.07, 25.6], [-7.18, 11.59, 24.91], [-11.04, 9.81, 24.35], [-9.09, 10.69, 23.66], [-8.85, 12.94, 23.3], [-7.23, 10.99, 22.42], [-11.13, 9.1, 22.07], [-9.19, 9.96, 21.3], [-8.89, 12.33, 20.87], [-7.32, 10.8, 20.12], [-11.09, 9.25, 19.76], [-9.25, 10.49, 18.69], [-8.76, 12.96, 18.64], [-7.24, 11.47, 17.93], [-10.44, 14.54, 31.35], [-12.65, 11.24, 30.8], [-12.39, 13.5, 30.41], [-10.78, 11.65, 29.58], [-10.52, 13.88, 29.18], [-12.73, 10.62, 28.44], [-12.43, 12.99, 27.94], [-10.82, 11.52, 27.23], [-10.48, 14.0, 26.85], [-12.69, 11.16, 25.99], [-12.35, 13.66, 25.6], [-10.74, 12.18, 24.91], [-10.44, 14.56, 24.35], [-12.65, 11.29, 23.66], [-12.4, 13.54, 23.28], [-10.8, 11.58, 22.4], [-10.52, 13.84, 22.05], [-12.74, 10.58, 21.26], [-12.44, 12.96, 20.82], [-10.82, 11.51, 20.03], [-10.49, 13.98, 19.7], [-12.63, 11.11, 18.71], [-12.42, 13.57, 18.5], [-10.67, 12.41, 17.71], [2.6, 2.68, 31.35], [-12.05, 15.98, 30.8], [0.65, 1.63, 30.41], [-14.34, 12.25, 29.58], [-14.08, 14.48, 29.18], [-12.14, 15.36, 28.44], [0.62, 1.12, 27.94], [-14.38, 12.11, 27.23], [-14.04, 14.6, 26.85], [-12.1, 15.9, 25.99], [0.7, 1.8, 25.6], [-14.3, 12.78, 24.91], [2.61, 2.69, 24.35], [-12.05, 16.03, 23.66], [0.65, 1.67, 23.28], [-14.33, 12.18, 22.4], [-14.09, 14.43, 22.04], [-12.14, 15.32, 21.34], [0.62, 1.09, 20.81], [-14.36, 12.07, 20.02], [-14.06, 14.55, 19.69], [-12.13, 15.84, 18.85], [0.74, 1.7, 18.43], [-14.32, 12.61, 17.69], [-0.95, 3.27, 31.35], [1.0, 4.12, 30.8], [-2.9, 2.23, 30.41], [2.86, 4.54, 29.58], [-1.03, 2.61, 29.18], [0.91, 3.5, 28.44], [1.21, 5.87, 27.94], [2.82, 4.4, 27.23], [-0.99, 2.73, 26.85], [0.95, 4.04, 25.99], [-2.86, 2.39, 25.6], [2.9, 5.07, 24.91], [-0.95, 3.29, 24.35], [0.99, 4.17, 23.66], [-2.91, 2.27, 23.26], [2.87, 4.49, 22.43], [-1.04, 2.58, 22.03], [0.91, 3.47, 21.36], [1.25, 5.85, 20.74], [2.83, 4.29, 20.14], [-0.93, 2.77, 19.71], [0.97, 3.97, 18.85], [-2.77, 2.52, 18.5], [-1.25, 0.95, 17.99], [-4.51, 3.86, 31.35], [-2.56, 4.72, 30.8], [-2.31, 6.97, 30.41], [-0.7, 5.13, 29.58], [-0.44, 7.36, 29.18], [-2.65, 4.09, 28.44], [-2.35, 6.46, 27.94], [-0.73, 4.99, 27.23], [-0.4, 7.48, 26.85], [-2.61, 4.63, 25.99], [-2.27, 7.14, 25.6], [-0.66, 5.66, 24.91], [-4.51, 3.88, 24.35], [-2.56, 4.76, 23.66], [-2.31, 7.02, 23.25], [-0.7, 5.1, 22.4], [-0.44, 7.33, 21.98], [-2.64, 4.08, 21.31], [-2.34, 6.45, 20.73], [-0.7, 4.99, 20.06], [-0.36, 7.53, 19.6], [-2.54, 4.72, 18.75], [-2.22, 7.13, 18.45], [-0.48, 5.69, 17.77]], "largest_force_eV_per_A": 0.016}, "run_times": ["structure search with the learned potential PET-MAD and D3 (224 atoms): 321 s on 16 vCPUs (AMD EPYC).", "r²SCAN+rVV10 relaxation of a slab in our DFT code, 7 runs (56 to 224 atoms): 103 to 2,037 s each on 16 vCPUs (AMD EPYC).", "r²SCAN+rVV10 single point of a slab in our DFT code, 3 runs (224 atoms): 417 to 610 s each on 60 vCPUs (Intel Xeon).", "r²SCAN+rVV10 single point of a slab in our DFT code, 4 runs (56 to 168 atoms): 80 to 340 s each on 16 vCPUs (AMD EPYC)."]}